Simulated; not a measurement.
{"formula": "CrB2", "space_group": "P6/mmm", "property": "relaxed structure and ground state", "method": {"name": "RPBE", "program": "dft", "in_general": "The crystal is relaxed with density functional theory in a plane-wave PAW code, using RPBE, a GGA functional, with spin. DFT starts from a learned potential's guess (PET-MAD or PET-OMat) where that lies near the starting structure, and from the starting structure too where the guess goes far. A few collinear magnetic orders are tried wherever a moment survives, and the relaxation keeps the starting symmetry unless such an order lowers it. All this is at 0 K, for perfectly ordered crystals, without zero-point energy, spin–orbit coupling, a Hubbard U or long-range dispersion forces."}, "caution": "Some of these results are doubtful; see the notes after them.", "values": {"volume_Å3_per_atom": 7.88, "density_g_per_cm3": 5.17, "formation_energy_eV_per_atom": -0.344, "band_gap_eV": 0.0, "magnetic_order": "antiferromagnetic", "net_spin_moment_μB_per_formula_unit": 0.0, "largest_atomic_spin_moment_μB": 1.37}, "structure": {"cell": {"a": 2.976, "c": 3.081}, "sites": [["Cr", "1a", 0, 0, 0], ["B", "2d", "1/3", "2/3", 0.5]], "relaxed_in": "RPBE", "starting_structure": "a measured one from the Crystallography Open Database", "before_relaxation": {"space_group": "P6/mmm", "cell": {"a": 2.97, "c": 3.07}, "sites": [["Cr", "1a", 0, 0, 0], ["B", "2d", "1/3", "2/3", 0.5]]}}, "measured": ["Measured at an unlisted temperature: a = 2.970 Å and c = 3.070 Å (Post et al., Acta Metallurgica, 1954; COD 1510641). The relaxed volume is 0.8% larger."], "notes_on_the_results": {"notes": ["Relaxed CrB₂: space group P6/mmm, 3 atoms in the primitive cell, 7.88 Å³ per atom, 5.17 g/cm³", "Neighbours: Cr has 12 B at 2.31 Å and 6 Cr at 2.98 Å. B has 3 B at 1.72 Å and 6 Cr at 2.31 Å.", "Formation energy: −0.344 eV per atom, from antiferromagnetic bcc Cr (space group Im-3m) and α-rhombohedral B (space group R-3m).", "Magnetism: antiferromagnetic, with no net moment. Spins are opposed in 2/3 of the Cr–Cr pairs at 2.98 Å and in none at 3.08 Å. The spins form alternating (100) layers, 2.6 Å apart. The moments within atomic spheres, whose radii are about 0.4 of each atom's shortest bond and so grow with it, are Cr ±1.37 μB.", "This is the lowest state found from 13 collinear starts. On the structure relaxed from parallel spins, rougher runs with fewer k-points give the states these energies in meV per Cr, by the share of Cr–Cr pairs that are opposed: 2/3 at 2.98 Å, none at 3.06 Å and 1/3 at 5.17 Å, −46; this order (2/3 at 2.98 Å, none at 3.06 Å and 2/3 at 5.17 Å), −45; 1/3 at 2.98 Å, all at 3.06 Å and 2/3 at 5.17 Å, −7.6; 2/3 at 2.98 Å, all at 3.06 Å and 2/3 at 5.17 Å, −4.9; parallel, 0. With each relaxed and with the full k-points, this state lies 50 meV per Cr below parallel spins. The order that is lowest in the list has no final run to set against this one, so the pattern of the opposed spins is in doubt. The list leaves out further states, from +8.4 up.", "By our own fit to the orders' energies, the couplings compete. So a non-collinear order, which this search leaves out, is likely to be lower.", "This order strains the crystal by up to 0.5%, which is averaged out in the structure above.", "Band gap (RPBE): none, so it is a metal. The density of states at the Fermi level, averaged over about 0.1 eV, is 0.50 per eV per atom."], "on_the_method": {"caveats": ["The order that is lowest in the list has no final run to set against this one, so the pattern of the opposed spins is in doubt."]}}, "run_times": {"this_calculation": ["RPBE single point, 19 runs: from 1 s (3 atoms, 12×12×12 k-mesh, light settings) to 32 s (6 atoms, 1,848 k-points, spin-polarised) on 4 vCPUs, summing to 2.0 min.", "RPBE relaxation, 3 runs (spin-polarised): from 16 s (3 atoms, 1,911 k-points, 7 steps) to 66 s (6 atoms, 792 k-points, 5 steps) on 4 vCPUs (Intel Xeon), summing to 2.5 min.", "RPBE relaxation, 3 runs (spin-polarised): from 10 s (3 atoms, 22×22×22 k-mesh, 4 steps) to 43 s (12 atoms, 396 k-points, 6 steps) on 16 vCPUs, summing to 65 s.", "RPBE single point with band energies (6 atoms, 1,848 k-points, bands at 670 k-points, spin-polarised): 14 s on 16 vCPUs (Intel Xeon).", "Together these used 39 vCPU-minutes."]}}